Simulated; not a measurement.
{"material": "ZrCr₂ on c-BN(110)", "family": "contacts to nitride semiconductors", "design": {"semiconductor": "c-BN", "face": "(110)", "contact": "ZrCr2"}, "name": "ZrCr₂ on c-BN(110)", "semiconductor": "c-BN", "semiconductor_face": "(110)", "contact": "ZrCr2", "contact_structure": "relaxed from COD 1524738", "contact_space_group": "Fd-3m", "spin": "none, so any magnetic order is left out", "terminating_element": null, "segregated_element": null, "method": "Periodic cells of alternating semiconductor and contact, each with two interfaces and its own orientation of the contact, which takes the strain. The learned potential PET-MAD chose each cell's endings and arrangement. Our DFT code then relaxed all but the semiconductor's middle in r²SCAN (PAW, 480 eV). A barrier joins r²SCAN's Fermi level to the bulk's HSE06 band edges through the electrostatic potential in that middle, with spin–orbit coupling in the valence edge. It and the interface energy are means of the cell's two interfaces. The interface energy is against the bulk semiconductor and the strained contact, whose strain energy is the learned potential's, at the chemical potentials given, which are in the middle of any range that is left free, and against the pure element for any added atoms. That with no reservoir has each cell at the potentials that favour it least, of those that the two crystals allow. A relaxation has settled once its forces are under 0.12 eV/Å and the next step promises under 0.03 eV, or once they are under 0.35 eV/Å and two steps have gained under 0.03 eV.", "check_against_measurements": {"summary": "This method failed its comparison with measurements on such contacts. Against published electron barriers of 13 contacts on GaN and AlN, it was 1.16 eV off (root mean square), though studies of n-type and p-type layers differ by more than that among themselves. Within one study, the difference between two contacts was 1.00 eV off, which is worse than the 0.42 eV of predicting none. AlGaN₂, BN, most compounds and interface energies are unchecked. That comparison came before the search was made to favour stoichiometric faces, and a rerun of most of its cases was still worse than predicting none. The calculated gaps of GaN and AlN are 3.15 and 5.61 eV, against a measured 3.43 (Liu et al., MRS Proceedings) and 6.02 (Physical Review B 82, 075208, 2010). So these values are this method's, and aren't known to be a real contact's.", "properties": {}}, "notes": ["with one cell, the barrier is that of the arrangement found, and another search could give a different one", "every interface is clean and at 0 K; the search lets the outer 3 to 4 Å of each crystal mix, which for a reactive metal can take up most or all of the contact, as that may be only 11 Å thick", "the search is short and can miss the lowest arrangement, and the barriers have no image lowering or band bending", "the k-mesh is shifted to leave out the zone's centre, so states at a band's very edge aren't sampled; a negative barrier means that the Fermi level lies in the band, and its size is rough", "VASP supplied the band edges' small steps from the k-mesh to the true extrema, and the spin–orbit shift", "in choosing the cells, any more or less N than a stoichiometric face has was priced at whichever end of the semiconductor's range of chemical potentials favours it least"], "electron_barrier_eV": 3.35, "hole_barrier_eV": 2.43, "hse06_band_gap_eV": 5.78, "interface_energy_J_per_m2": 2.88, "interface_energy_with_no_reservoir_J_per_m2": 2.88, "values_are": "means over the cells", "cells_without_a_result": 0, "barrier_standard_error_eV": 0.27, "barrier_standard_error_is": "from the 0.27 eV by which such a contact's cells usually scatter", "chemical_potentials_against_the_elements_eV": {"B": -1.32, "N": -1.32, "Zr": 0.0, "Cr": 0.0}, "cells": [{"contact_face": "(110)", "contact_strains_percent": [1.7, 1.7], "area_angstrom2": 36.9, "formula": "B61Cr22N61Zr12", "electron_barrier_eV": 3.35, "hole_barrier_eV": 2.43, "interface_energy_J_per_m2": 2.88, "rough_electron_barriers_at_the_semiconductors_upper_and_lower_faces_from_the_field_in_its_middle_eV": [3.49, 3.21], "k_mesh": [6, 4, 1], "largest_force_eV_per_angstrom": 0.254, "relaxation_settled": true, "thickest_mixed_layer_angstrom": 0.6, "contact_atoms": 34, "contact_atoms_over_3.6_angstrom_from_the_semiconductors": 23, "structure_from_the_learned_potential": {"lattice_angstrom": [[5.11, 0.0, 0.0], [0.0, 7.227, 0.0], [-0.099, 3.235, 34.156]], "species": ["Cr", "Cr", "Zr", "Zr", "Cr", "Cr", "Zr", "Zr", "Cr", "Cr", "B", "N", "B", "N", "N", "B", "B", "N", "N", "B", "N", "N", "B", "B", "N", "B", "B", "N", "B", "B", "B", "N", "N", "N", "N", "B", "N", "B", "B", "N", "B", "N", "B", "N", "N", "N", "N", "N", "B", "B", "B", "B", "N", "N", "N", "N", "B", "B", "B", "B", "N", "N", "N", "N", "B", "B", "B", "B", "N", "N", "N", "N", "B", "B", "B", "B", "N", "N", "N", "N", "B", "B", "B", "B", "N", "N", "N", "N", "B", "B", "B", "B", "N", "N", "B", "N", "N", "B", "B", "B", "N", "N", "N", "N", "B", "B", "B", "B", "B", "N", "N", "B", "B", "N", "N", "B", "N", "B", "B", "N", "N", "B", "N", "B", "B", "N", "N", "B", "B", "N", "N", "Zr", "B", "Zr", "Cr", "Cr", "Cr", "Cr", "Zr", "Cr", "Cr", "Zr", "Cr", "Cr", "Zr", "Zr", "Cr", "Cr", "Cr", "Cr", "Zr", "Zr", "Cr", "Cr", "Cr", "Cr"], "cartesian_positions_angstrom": [[3.908, 0.934, -12.813], [1.401, 0.922, -12.807], [2.642, 3.667, -12.808], [0.097, 5.458, -12.782], [0.089, 2.76, -11.789], [2.693, 6.398, -11.607], [0.236, 0.149, -10.386], [2.718, 1.891, -10.211], [1.462, 4.52, -10.146], [3.717, 4.563, -10.143], [0.046, 2.879, -9.907], [2.437, 6.384, -9.748], [2.542, 7.117, -8.35], [3.834, 0.781, -8.35], [1.278, 0.804, -8.31], [0.011, 3.688, -8.293], [2.565, 3.769, -8.234], [3.855, 4.542, -8.191], [1.275, 4.529, -8.184], [5.107, 0.111, -8.02], [2.564, 2.674, -7.102], [5.108, 2.661, -7.059], [1.282, 1.789, -7.062], [3.832, 1.787, -7.064], [2.554, 6.307, -7.007], [1.288, 5.429, -6.985], [3.825, 5.429, -6.981], [5.109, 6.304, -6.964], [-0.006, 3.6, -5.738], [2.551, 3.605, -5.746], [2.549, 0.005, -5.734], [3.827, 0.911, -5.76], [1.273, 0.91, -5.749], [1.276, 4.501, -5.734], [3.822, 4.497, -5.735], [-0.002, 0.014, -5.696], [2.552, 2.711, -4.481], [3.832, 1.81, -4.463], [1.273, 1.812, -4.465], [2.549, 6.321, -4.465], [1.277, 5.414, -4.457], [5.105, 2.711, -4.468], [3.823, 5.412, -4.461], [5.104, 6.322, -4.462], [3.832, 4.517, -3.194], [3.832, 0.903, -3.194], [1.278, 4.517, -3.194], [1.278, 0.903, -3.194], [0.0, 0.0, -3.194], [0.0, 3.613, -3.194], [2.555, 0.0, -3.194], [2.555, 3.613, -3.194], [0.0, 6.323, -1.916], [0.0, 2.71, -1.916], [2.555, 6.323, -1.916], [2.555, 2.71, -1.916], [1.278, 1.807, -1.916], [1.278, 5.42, -1.916], [3.832, 1.807, -1.916], [3.832, 5.42, -1.916], [1.278, 0.903, -0.639], [1.278, 4.517, -0.639], [3.832, 0.903, -0.639], [3.832, 4.517, -0.639], [2.555, 3.613, -0.639], [2.555, 7.227, -0.639], [5.11, 3.613, -0.639], [5.11, 7.227, -0.639], [2.555, 2.71, 0.639], [2.555, 6.323, 0.639], [0.0, 2.71, 0.639], [0.0, 6.323, 0.639], [3.832, 5.42, 0.639], [3.832, 1.807, 0.639], [1.278, 5.42, 0.639], [1.278, 1.807, 0.639], [3.832, 4.517, 1.916], [3.832, 0.903, 1.916], [1.278, 4.517, 1.916], [1.278, 0.903, 1.916], [0.0, 0.0, 1.916], [0.0, 3.613, 1.916], [2.555, 0.0, 1.916], [2.555, 3.613, 1.916], [0.0, 6.323, 3.194], [0.0, 2.71, 3.194], [2.555, 6.323, 3.194], [2.555, 2.71, 3.194], [1.278, 1.807, 3.194], [1.278, 5.42, 3.194], [3.832, 1.807, 3.194], [3.832, 5.42, 3.194], [1.276, 4.516, 4.459], [3.83, 4.523, 4.466], [0.004, 0.001, 4.458], [3.839, 0.903, 4.464], [1.277, 0.903, 4.466], [2.556, 3.614, 4.463], [2.559, 0.003, 4.466], [-0.003, 3.615, 4.464], [5.114, 6.322, 5.73], [2.554, 6.321, 5.736], [2.554, 2.708, 5.742], [5.113, 2.703, 5.741], [1.284, 5.418, 5.725], [3.831, 5.426, 5.731], [3.832, 1.81, 5.737], [1.283, 1.808, 5.739], [5.114, 0.016, 6.97], [1.273, 4.496, 6.994], [3.834, 4.498, 6.995], [2.556, 3.597, 7.007], [-0.002, 3.605, 6.998], [3.839, 0.91, 7.023], [1.279, 0.91, 7.027], [2.561, -0.001, 7.036], [2.554, 6.289, 8.242], [1.307, 5.448, 8.24], [3.804, 5.45, 8.238], [0.001, 6.312, 8.246], [2.555, 2.679, 8.32], [3.826, 1.797, 8.33], [5.109, 2.72, 8.323], [1.285, 1.797, 8.334], [5.11, 0.128, 9.3], [1.295, 4.578, 9.501], [3.813, 4.573, 9.496], [0.002, 3.77, 9.501], [2.553, 3.673, 9.542], [1.187, 0.884, 9.612], [3.924, 0.887, 9.612], [2.556, 6.794, 10.567], [2.554, 2.681, 11.078], [0.002, 1.587, 11.362], [3.954, 4.194, 11.403], [1.151, 4.195, 11.406], [-0.002, 5.962, 12.553], [2.556, 2.302, 12.931], [2.556, 5.12, 13.761], [3.853, 0.506, 13.811], [1.254, 0.506, 13.813], [-0.001, 3.289, 13.966], [2.553, 2.394, 15.206], [-0.003, 6.003, 15.105], [2.551, 6.9, 16.336], [-0.003, 1.465, 16.364], [3.836, 4.234, 16.37], [1.267, 4.235, 16.371], [5.103, 6.008, 17.624], [2.55, 2.388, 17.602], [-0.005, 3.275, 18.844], [2.548, 5.091, 18.843], [1.271, 0.573, 18.848], [3.822, 0.579, 18.848], [2.555, 2.349, 20.048], [-0.011, 6.002, 20.064]]}, "structure_relaxed_in_r2scan": {"lattice_angstrom": [[5.11, 0.0, 0.0], [0.0, 7.227, 0.0], [-0.054, 3.099, 34.141]], "species": ["Cr", "Cr", "Zr", "Zr", "Cr", "Cr", "Zr", "Zr", "Cr", "Cr", "B", "N", "B", "N", "N", "B", "B", "N", "N", "B", "N", "N", "B", "B", "N", "B", "B", "N", "B", "B", "B", "N", "N", "N", "N", "B", "N", "B", "B", "N", "B", "N", "B", "N", "N", "N", "N", "N", "B", "B", "B", "B", "N", "N", "N", "N", "B", "B", "B", "B", "N", "N", "N", "N", "B", "B", "B", "B", "N", "N", "N", "N", "B", "B", "B", "B", "N", "N", "N", "N", "B", "B", "B", "B", "N", "N", "N", "N", "B", "B", "B", "B", "N", "N", "B", "N", "N", "B", "B", "B", "N", "N", "N", "N", "B", "B", "B", "B", "B", "N", "N", "B", "B", "N", "N", "B", "N", "B", "B", "N", "N", "B", "N", "B", "B", "N", "N", "B", "B", "N", "N", "Zr", "B", "Zr", "Cr", "Cr", "Cr", "Cr", "Zr", "Cr", "Cr", "Zr", "Cr", "Cr", "Zr", "Zr", "Cr", "Cr", "Cr", "Cr", "Zr", "Zr", "Cr", "Cr", "Cr", "Cr"], "cartesian_positions_angstrom": [[3.869, 1.096, -12.793], [1.356, 1.096, -12.793], [2.61, 3.83, -12.755], [0.058, 5.602, -12.76], [0.065, 2.933, -11.777], [2.635, 6.536, -11.595], [0.152, 0.321, -10.437], [2.67, 1.998, -10.179], [1.342, 4.712, -10.123], [3.822, 4.733, -10.122], [0.023, 2.936, -9.895], [2.508, 6.301, -9.726], [2.547, 7.105, -8.355], [3.822, 0.793, -8.361], [1.283, 0.802, -8.339], [0.008, 3.699, -8.272], [2.563, 3.778, -8.236], [3.853, 4.543, -8.172], [1.273, 4.535, -8.17], [5.105, 0.078, -8.065], [2.557, 2.665, -7.089], [5.11, 2.667, -7.065], [1.276, 1.785, -7.076], [3.835, 1.783, -7.077], [2.557, 6.307, -7.008], [1.281, 5.439, -6.994], [3.832, 5.44, -6.989], [5.11, 6.32, -6.973], [0.002, 3.594, -5.755], [2.562, 3.605, -5.754], [2.553, 0.002, -5.752], [3.829, 0.904, -5.747], [1.278, 0.902, -5.748], [1.283, 4.495, -5.736], [3.835, 4.501, -5.731], [-0.001, 0.014, -5.712], [2.557, 2.704, -4.481], [3.834, 1.806, -4.473], [1.282, 1.803, -4.477], [2.558, 6.314, -4.469], [1.284, 5.406, -4.468], [5.114, 2.703, -4.473], [3.836, 5.411, -4.463], [5.117, 6.317, -4.463], [3.832, 4.517, -3.194], [3.832, 0.903, -3.194], [1.278, 4.517, -3.194], [1.278, 0.903, -3.194], [0.0, 0.0, -3.194], [0.0, 3.613, -3.194], [2.555, 0.0, -3.194], [2.555, 3.613, -3.194], [0.0, 6.323, -1.916], [0.0, 2.71, -1.916], [2.555, 6.323, -1.916], [2.555, 2.71, -1.916], [1.278, 1.807, -1.916], [1.278, 5.42, -1.916], [3.832, 1.807, -1.916], [3.832, 5.42, -1.916], [1.278, 0.903, -0.639], [1.278, 4.517, -0.639], [3.832, 0.903, -0.639], [3.832, 4.517, -0.639], [2.555, 3.613, -0.639], [2.555, 7.227, -0.639], [5.11, 3.613, -0.639], [5.11, 7.227, -0.639], [2.555, 2.71, 0.639], [2.555, 6.323, 0.639], [0.0, 2.71, 0.639], [0.0, 6.323, 0.639], [3.832, 5.42, 0.639], [3.832, 1.807, 0.639], [1.278, 5.42, 0.639], [1.278, 1.807, 0.639], [3.832, 4.517, 1.916], [3.832, 0.903, 1.916], [1.278, 4.517, 1.916], [1.278, 0.903, 1.916], [0.0, 0.0, 1.916], [0.0, 3.613, 1.916], [2.555, 0.0, 1.916], [2.555, 3.613, 1.916], [0.0, 6.323, 3.194], [0.0, 2.71, 3.194], [2.555, 6.323, 3.194], [2.555, 2.71, 3.194], [1.278, 1.807, 3.194], [1.278, 5.42, 3.194], [3.832, 1.807, 3.194], [3.832, 5.42, 3.194], [1.277, 4.516, 4.466], [3.838, 4.517, 4.466], [0.003, 0.004, 4.462], [3.838, 0.905, 4.47], [1.28, 0.902, 4.47], [2.558, 3.616, 4.471], [2.56, 0.002, 4.471], [0.002, 3.61, 4.473], [5.111, 6.328, 5.733], [2.559, 6.333, 5.742], [2.558, 2.709, 5.751], [5.114, 2.703, 5.749], [1.287, 5.423, 5.738], [3.828, 5.421, 5.739], [3.834, 1.811, 5.751], [1.284, 1.81, 5.75], [5.11, 0.028, 6.984], [1.271, 4.503, 7.005], [3.833, 4.499, 7.004], [2.551, 3.612, 7.021], [-0.002, 3.612, 7.017], [3.835, 0.92, 7.031], [1.274, 0.921, 7.03], [2.554, 0.019, 7.046], [2.554, 6.296, 8.232], [1.304, 5.454, 8.243], [3.801, 5.451, 8.242], [-0.003, 6.308, 8.25], [2.557, 2.702, 8.343], [3.826, 1.812, 8.351], [5.11, 2.731, 8.337], [1.285, 1.814, 8.35], [5.109, 0.131, 9.289], [1.303, 4.594, 9.521], [3.807, 4.593, 9.522], [-0.0, 3.778, 9.512], [2.555, 3.679, 9.572], [1.186, 0.89, 9.601], [3.922, 0.888, 9.601], [2.553, 6.75, 10.468], [2.555, 2.67, 11.093], [-0.002, 1.573, 11.373], [3.994, 4.185, 11.426], [1.115, 4.182, 11.425], [-0.002, 5.977, 12.627], [2.553, 2.325, 12.962], [2.552, 5.114, 13.779], [3.855, 0.508, 13.875], [1.248, 0.507, 13.873], [-0.003, 3.298, 13.979], [2.552, 2.363, 15.233], [-0.004, 5.989, 15.144], [2.55, 6.862, 16.376], [-0.005, 1.439, 16.404], [3.831, 4.184, 16.393], [1.272, 4.183, 16.394], [5.106, 5.976, 17.618], [2.551, 2.344, 17.656], [-0.006, 3.269, 18.864], [2.549, 5.065, 18.875], [1.274, 0.56, 18.864], [3.831, 0.564, 18.868], [2.556, 2.353, 20.108], [-0.001, 6.018, 20.049]]}}], "run_times": ["structure search with the learned potential PET-MAD (156 atoms): 809 s on 16 vCPUs (AMD EPYC).", "r²SCAN relaxation in our DFT code (156 atoms): 296 s on 16 vCPUs (Intel Xeon).", "r²SCAN single point in our DFT code (156 atoms): 850 s on 16 vCPUs (Intel Xeon)."]}